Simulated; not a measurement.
{"formula": "Pt3Sn", "space_group": "Pm-3m", "property": "Mössbauer parameters", "of": {"nucleus": "119Sn"}, "method": {"name": "r²SCAN", "program": "dft", "known_error": "In our tests its isomer shifts missed 27 measured ones by 0.12 mm/s on average, and its splittings were typically a quarter off, and too large for tin(II)."}, "notes": ["The parameters are for atoms at rest.", "The isomer shift is against CaSnO₃ or SnO₂, from the density at the nucleus by a straight line that is fitted to measured shifts. How well it ranks similar crystals hasn't been tested.", "The values leave out spin–orbit coupling."], "values": {"sites": {"Sn": {"isomer_shift_mm_per_s": 1.4, "quadrupole_splitting_mm_per_s": 0}}}, "structure": {"cell": {"a": 4.025}, "sites": [["Pt", "3c", 0, 0.5, 0.5], ["Sn", "1a", 0, 0, 0]], "relaxed_in": "r²SCAN", "starting_structure": "a measured one from the Crystallography Open Database"}, "ground_state": {"method": "r²SCAN", "program": "dft", "energy_above_hull_meV_per_atom": 0, "magnetic_order": "none"}, "notes_on_the_results": {"notes": ["By Löwdin's projections, Sn's valence shell holds 1.44 s and 2.56 p electrons. These counts move charge from anions to cations, so they compare only between sites with like neighbours, and to about 0.03 electron. In a few test crystals an s electron was worth about +3.6 mm/s of shift, and a p electron −0.4.", "The remaining notes are on the crystal's structure and ground state.", "Spin–orbit coupling takes the ground state's density of states at the Fermi level from 0.30 to 0.37 per eV per atom."]}, "run_times": {"this_property": ["r²SCAN single point with electric field gradients, 2 runs (4 atoms): 14 s (6,912 k-points) and 26 s (16,384 k-points) on 4 vCPUs (Intel Xeon).", "r²SCAN single point (4 atoms, 3,456 k-points): 13 s on 4 vCPUs (AMD EPYC).", "Together these used 3.5 vCPU-minutes."]}}